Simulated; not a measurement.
{"formula": "Na3Cd2AsO6", "space_group": "C2/m", "property": "point defect", "of": {"defect": "Nd on Na's site", "site": ["Na", "4g", 0, 0.3356, 0]}, "method": {"name": "HSE06 supercell at one k-point, with the atoms held where r²SCAN left them after a search in PBEsol, and corrected for its size, with the 4f electrons of Nd held in the core, as many as Nd³⁺ has", "program": "VASP 6.6.1, with our DFT code for the band gap and the permittivities, and pydefect 0.10.1 for the correction", "known_error": "This sort of defect wasn't checked systematically, but donors' levels deeper than 0.1 eV were 0.3 eV from measured ones on average, and anion vacancies' 0.5 eV; any level at which the 4f shell of Nd gains or loses an electron is missing, and so is any charge that needs one."}, "notes": ["Charges from +2 to 0 were calculated, in a supercell of 72 atoms whose images lie 9.6 Å apart. There, at one mean-value k-point, away from Γ, VASP relaxed twelve defect structures with PBEsol, and then, with r²SCAN, the best at each charge that the defect held. A relaxation stops, often at its first step in the second functional, once it is predicted to gain under 4 meV more in the first or 8 meV in the second, and that gain is counted. One that runs out of steps may have up to 50 meV left. The size correction (after Kumagai and Oba) uses a static permittivity of 8.1 to 16.6 by axis. Of two sites it is on the one that is lowest at a charge of +2, by 0.40 eV in PBEsol. Its other charges were started only there, and on another site its levels may differ.", "Only the nearest neighbours are listed, so longer bonds may be left out.", "The remaining notes are on the crystal's structure and ground state.", "The gap of an oxide of Zn, Cd, In or tetravalent Sn in r²SCAN is often half the real one."], "caution": "Some of these results are doubtful; see the notes after them.", "structure": {"cell": {"a": 5.585, "b": 9.633, "c": 5.664, "beta": 110.02}, "sites": [["Na", "2a", 0, 0, 0], ["Na", "4g", 0, 0.3356, 0], ["Cd", "4h", 0, 0.1672, 0.5], ["As", "2d", 0, 0.5, 0.5], ["O", "4i", 0.2926, 0, 0.6979], ["O", "8j", 0.2076, 0.3612, 0.7089]], "relaxed_in": "r²SCAN", "starting_structure": "a calculated one from the Open Quantum Materials Database"}, "values": {"host_band_gap_eV": 2.97, "stable_charges": null, "transition_levels": [{"charges": "+2/0", "above_valence_band_eV": null, "below_conduction_band_eV": null}]}, "ground_state": {"method": "r²SCAN", "program": "our DFT code", "energy_above_hull_meV_per_atom": 96, "magnetic_order": "none"}, "notes_on_the_results": {"notes": ["VASP then ran HSE06 on three of the defect's structures and on the perfect cell, with the atoms held. Those are the states that were stable in r²SCAN or might become so, and the hybrid hasn't tested any other charge. The valence-band top is the perfect cell's highest level, moved by r²SCAN's step from its k-point to the true top, and the gap of 3.0 eV is HSE06's by our DFT code.", "As the Fermi level rises through the gap, the defect's charge seems to go from +2 to 0. (+2/0) isn't settled: at a charge of +1, the study in r²SCAN, with self-interaction taken out, traps its electron, and the hybrid binds it less than that study does, and by under 0.6 eV if at all, on a structure from that study. Whatever that state's energy, the charges +2 and 0 cross 2.67 eV above the valence-band top and 0.30 eV below the conduction-band bottom. The charge of 0 may not be stable at all, since the state at a charge of +1 may lie lower. No negative state was found to be stable in the gap.", "Counting from the valence-band top, the study from r²SCAN's energies, in the same gap, has (+2/+1) at 2.33 eV; (+1/0) unsettled at 2.75 eV. That study's energy at a charge of +1 isn't plain r²SCAN's, whose self-interaction tends to spread a carrier. The trapped electron's energy is taken from its orbital, as calculated in the same structure without that carrier. Not all of that study's levels are settled.", "At a charge of +2, it has 6 O at 2.34 to 2.43 Å, where Na had 6 O at 2.33 to 2.67 Å. At a charge of 0, it has 6 O at 2.19 to 2.65 Å, where Na had 6 O at 2.33 to 2.67 Å.", "With self-interaction taken out, the study in r²SCAN traps an electron 0.64 eV from the conduction-band bottom, at a charge of +1. Methods can differ by half an eV or more on such a carrier, even on one structure.", "The 4f electrons of Nd are held in the core, so any band edge, level or trapping that they would bring is left out. No run was made at a negative charge, since the search stops where PBEsol shows no level of the defect's own for more electrons, so such a state isn't ruled out.", "These further numbers aren't settled. A state at a charge of +1 isn't counted, since a carrier is bound less than in r²SCAN with its self-interaction taken out. If it is counted, then by HSE06's own states, at +2, +1 and 0, (+2/+1) lies 0.11 eV inside the conduction band.", "HSE06 often makes so wide a gap too narrow, by a few tenths of an eV or, in the widest, by over 2 eV, so levels may lie further from one edge or both than is given, and one just inside the true gap may be missed."]}, "run_times": {"this_property": ["Our DFT code, r²SCAN single point (12 atoms, 4×4×4 k-mesh): 8 s on 4 vCPUs (Intel Xeon).", "Our DFT code, HSE06 single point with band energies (12 atoms, 4×4×4 k-mesh, bands at 2 k-points): 63 s on 16 vCPUs (Intel Xeon).", "Our DFT code, r²SCAN single point with band energies (12 atoms, 135 k-points, bands at 4 k-points): 12 s on 4 vCPUs (Intel Xeon).", "Our DFT code, r²SCAN DFPT Γ-point phonons, permittivity and Born charges with their ground state (12 atoms, 96 k-points, further k-points of its own for the field's response): 64 s on 16 vCPUs (Intel Xeon).", "pydefect, finite-size charge corrections, 16 runs: 2 to 5 s each on 4 vCPUs (AMD EPYC), summing to 46 s.", "Its runs, timed or not, include those on the perfect crystal, and the semilocal search for the defect's structures."]}}